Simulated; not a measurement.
{"formula": "Fe2(SO4)3", "space_group": "R-3", "property": "band gap", "method": {"name": "HSE06, without phonons or spin–orbit coupling", "program": "dft", "known_error": "In our tests on 44 magnetic insulators of 3d metals, HSE06 missed the measured gap, mostly an edge of absorption, by 0.7 eV on average, and was usually too wide."}, "notes": ["The least direct gap is taken within one spin.", "HSE06's band edges were sought on its k-mesh, at points where the ground state's bands lie at or near their edges, and where its own levels pointed to a narrower gap. So a place that symmetry doesn't fix is usually taken from those bands, and is only rough.", "Excitations within a partly filled d shell can absorb light far below this gap.", "Coordinates of k are in the reciprocal axes of the conventional cell.", "The remaining notes are on the crystal's structure and ground state.", "r²SCAN+U can choose the wrong magnetic order, or give one to a crystal that really has none."], "structure": {"cell": {"a": 8.248, "c": 22.404}, "sites": [["Fe", "6c", 0, 0, 0.1443], ["Fe", "6c", 0, 0, 0.3498], ["S", "18f", 0.0027, 0.2904, 0.7493], ["O", "18f", 0.0113, 0.8051, 0.1939], ["O", "18f", 0.0335, 0.2069, 0.0899], ["O", "18f", 0.083, 0.2258, 0.7023], ["O", "18f", 0.0829, 0.2294, 0.3995]], "relaxed_in": "r²SCAN+U (U = 2.5 eV on Fe)", "starting_structure": "a measured one from the Crystallography Open Database"}, "values": {"band_gap_eV": 3.73, "gap_type": "indirect, but nearly direct", "valence_top_at": "near k = (0.34, −0.1, 0.77)", "conduction_bottom_at": "zone-boundary point k = (0, 0.5, 1)", "least_direct_gap_eV": 3.74, "least_direct_gap_at": "zone-boundary point k = (0, 0.5, 1)", "sizes_of_the_largest_moments_within_atomic_spheres_μB": {"Fe": 4.12}}, "measured": ["Measured on Fe2(SO4)3 (monoclinic, P21/c): ordered moment 4.52 μB (for Fe, neutron diffraction)."], "ground_state": {"method": "r²SCAN+U", "program": "dft", "energy_above_hull_meV_per_atom": 0, "band_gap_eV": 2.58, "magnetic_order": "ferrimagnetic"}, "notes_on_the_results": {"notes": ["Both edges belong to the spin of the negative moments.", "The remaining notes are on the crystal's structure and ground state.", "Its opposed Fe moments are equal, as in an antiferromagnet, and it counts as ferrimagnetic only because no symmetry relates their sites."]}, "run_times": {"this_property": ["HSE06 single point with band energies (34 atoms, 16 k-points, bands at 4 k-points, spin-polarised): 78 s on 16 vCPUs (AMD EPYC)."]}}